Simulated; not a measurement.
{"formula": "MgNiAs", "space_group": "R-3m", "property": "electric field gradients and quadrupole couplings", "method": {"name": "r²SCAN", "program": "our DFT code", "known_error": "In our tests on 74 crystals, 83 quadrupole couplings of various elements lay typically 10% from the measured ones, and within 25% four times in five, though small ones can be far off."}, "notes": ["The gradients are for atoms at rest. Vzz is the tensor's principal value of largest size. A coupling is the size of eQVzz/h, for the isotope's tabulated quadrupole moment Q (Stone, IAEA, INDC(NDS)-0833, 2021). A site's number counts its element's sites in the structure's order.", "The gradient at Ni is less sure than the known error says. In our repeats of gradients over 0.3 × 10²¹ V/m² that passed our other checks, our DFT code's and VASP's sizes differed by over a quarter at 17 of 48 sites of Ni and 12 of 44 of Ir, against 4% of all others."], "caution": "Some of these results are doubtful; see the notes after them.", "values": {"sites": {"Mg": {"Vzz_1e21_V_per_m2": -0.25, "asymmetry": 0.0, "isotope": "25Mg", "quadrupole_coupling_size_MHz": 1.21, "highest_NQR_line_MHz": 0.362}, "Ni": {"Vzz_1e21_V_per_m2": -1.88, "asymmetry": 0.0, "isotope": "61Ni", "quadrupole_coupling_size_MHz": 7.35, "highest_NQR_line_MHz": 3.68}, "As1": {"Vzz_1e21_V_per_m2": 6.63, "asymmetry": 0.0, "Vzz_axis": "along c", "isotope": "75As", "quadrupole_coupling_size_MHz": 49.9, "highest_NQR_line_MHz": 24.9}, "As2": {"Vzz_1e21_V_per_m2": 18.5, "asymmetry": 0.0, "Vzz_axis": "along c (towards a neighbouring Ni)", "isotope": "75As", "quadrupole_coupling_size_MHz": 139, "highest_NQR_line_MHz": 69.7}}}, "structure": {"cell": {"a": 4.052, "c": 19.646}, "sites": [["Mg", "6c", 0, 0, 0.2288], ["Ni", "6c", 0, 0, 0.3629], ["As", "3a", 0, 0, 0], ["As", "3b", 0, 0, 0.5]], "relaxed_in": "r²SCAN", "starting_structure": "a calculated one from the Alexandria database"}, "ground_state": {"method": "r²SCAN", "program": "our DFT code", "energy_above_hull_meV_per_atom": 31, "magnetic_order": "none"}, "notes_on_the_results": {"notes": ["By Löwdin's projections, As1's p orbital along the axis of Vzz holds 1.36 electrons, and the two across it 1.39 each on average; As2's p orbital along the axis of Vzz holds 1.45 electrons, and the two across it 1.71 each on average. These counts move charge from anions to cations, so they compare only between sites with like neighbours, and to about 0.03 electron. In our tests such counts followed large changes of a gradient, but not always those of about 10%.", "At Mg and Ni, a coarser mesh of k-points may change the gradient by up to a quarter, or by 0.04 × 10²¹ V/m² where it is small.", "The remaining notes are on the crystal's structure and ground state.", "Another structure of this formula, one from OQMD in space group P4/nmm, lies 20 meV per atom below the crystal."]}, "run_times": {"this_property": ["Our DFT code, r²SCAN single point with electric field gradients (6 atoms, 4,000 k-points): 10 s on 16 vCPUs (AMD EPYC).", "Our DFT code, r²SCAN single point with electric field gradients (6 atoms, 2,048 k-points): 15 s on 4 vCPUs (AMD EPYC).", "Our DFT code, r²SCAN single point (6 atoms, 864 k-points): 20 s on 4 vCPUs (Intel Xeon).", "Together these used 5.0 vCPU-minutes."]}}